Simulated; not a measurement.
{"formula": "Cu2AuZn2", "space_group": "C2/m", "property": "orbital make-up of the electronic states", "method": {"name": "r²SCAN, with Löwdin's projections of the states", "program": "our DFT code", "known_error": "In our tests on 61 crystals, our DFT code and VASP agreed within 0.05 eV on a centre and 1 point on a share nine times in ten, but another choice of orbitals often changes a share by 10 to 60% of itself, and typically moves a centre by 0.1 eV, or by 0.3 for an early metal's d and 0.7 for a metal's p."}, "notes": ["Our DFT code projects the states on free atoms' orbitals, made orthogonal by Löwdin's method, and our own script averages over energy, so counts and shares are approximate.", "A shell's centre is the mean energy of the middle 80% of its filled states, over all its element's atoms, and its marks are the means around their 10% and 90% points. Its count includes its share of the bonds, so a formally empty shell has one too.", "In our tests against measurement (in arXiv:1505.05245 and arXiv:2007.11150), r²SCAN put the d states of Zn and Cd 1.6 to 3.2 eV too high.", "Energies are from the Fermi level, and states are counted down to −12 eV, or −17 for Zn 3d. A shell may have gaps between its marks, so its centre is a mean and needn't be a level. Weight in a distant band can pull a mark far out, and the centre too.", "Densities of states are of both spins, and are converged to about 5%, except beside narrow peaks and in dips. Those at the Fermi level are averaged over about 0.1 eV, so beside a steep edge they take in its tail.", "These states are calculated without spin–orbit coupling, which would split Au 5d."], "caution": "Some of these results are doubtful; see the notes after them.", "structure": {"cell": {"a": 8.276, "b": 3.704, "c": 5.962, "beta": 132.07}, "sites": [["Cu", "4i", 0.1954, 0, 0.5954], ["Au", "2a", 0, 0, 0], ["Zn", "4i", 0.4109, 0, 0.2199]], "relaxed_in": "r²SCAN", "starting_structure": "a calculated one from the Alexandria database"}, "values": {"filled_shells": {"Cu 3d": {"electrons_per_atom": 9.8, "centre_eV": -3.05, "lower_mark_eV": -4.4, "upper_mark_eV": -2.2}, "Au 5d": {"electrons_per_atom": 9.8, "centre_eV": -5.35, "lower_mark_eV": -7.2, "upper_mark_eV": -3.2}, "Zn 3d": {"electrons_per_atom": 10.0, "centre_eV": -7.78, "lower_mark_eV": -8.2, "upper_mark_eV": -6.8}}, "states_at_the_fermi_level_per_eV_per_atom": 0.23, "mean_states_per_eV_per_atom_in_ranges_from_the_fermi_level": {"−1.5 to 0 eV": 0.3, "−0.3 to 0 eV": 0.25, "0 to 0.3 eV": 0.23, "0 to 1.5 eV": 0.22}, "shares_at_the_fermi_level_percent": {"Cu 3d": 12, "Au 5d": 4, "Zn 3d": 1, "the rest": 83}, "states_at_the_fermi_level_per_eV_per_atom_of_its_element": {"Cu 3d": 0.069, "Au 5d": 0.051, "Zn 3d": 0.006}}, "ground_state": {"method": "r²SCAN", "program": "our DFT code", "energy_above_hull_meV_per_atom": 8, "magnetic_order": "none"}, "notes_on_the_results": {"notes": ["Within 1.5 eV of the Fermi level the density of states, per eV and atom and averaged over about 0.1 eV, is highest (0.35) at the lower end of that range. Within 1.5 eV of the Fermi level it is lowest (0.20) at the upper end of that range.", "The rest of the states lies in shells that aren't named, such as most elements' outer s, or in no orbital, as between the atoms. At the Fermi level it is so large that the named shells are a poor description. Most metals' empty p shells aren't projected on, so their neighbours' counts and shares take in part of that weight."]}, "run_times": {"this_property": ["Our DFT code, r²SCAN single point with density of states (5 atoms, 11×11×11 k-mesh, 21×21×21 k-mesh for the density of states): 40 s on 16 vCPUs (AMD EPYC)."]}}